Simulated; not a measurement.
{"material": "amorphous SiO₂/largely crystalline HfO₂ with an oxide layer of 75% Ag and 25% Mg", "family": "dipole layers between amorphous silica and largely crystalline hafnia", "design": {"dopant": "Mg", "codopant": "Ag", "share": 75}, "added_cations_1e14_per_cm2": {"Ag": 5.44, "Mg": 1.81}, "method": "Learned potentials made this structure. NEP89 quenched the two films, and PET-MAD relaxed them, and then, with every mass set to 25 u, melted the middle of the stack at 5000 K, held it at 3200 K for 4.5 ps, cooled it to 1400 K in 9 ps and then to 100 K, and relaxed it. r²SCAN at 500 eV (PAW, Γ point, dipole correction) then relaxed it for up to 12 steps, towards 0.12 eV/Å. Atoms tagged 0 stayed where the potentials put them, and those tagged 2 moved as one body. The undoped stacks' and crystalline oxides' values were calculated beforehand in the DFT code, with the same PAW files. A threshold shift is the vacuum step of a blank, which is the same stack with a layer of HfO₂, less this stack's.", "check_against_measurements": "This method missed its check: for six elements, differences between mean shifts were 0.32 V off, where 0.25 was allowed and predicting no change gives 0.44. That supports a large change's direction, and not its size. The other quantities are unchecked. No measured shift was compared for Ag.", "limits": "There is no silicon channel, gate metal or fixed charge, and the layer was put at the interface by hand. The potentials have no explicit long-range electrostatics. PET-MAD's energies favour large dipoles more than r²SCAN's do, so it probably exaggerates differences between layers. The slab's free faces can set its gap. The melt's height is fixed by an assumed volume for each oxide, which the added thickness mostly repeats.", "note": "This is one small glass. Its step scatters from glass to glass by 0.6 to 1.2 V, depending on the layer, so only the mean of many is a prediction. A state's shares are as the DFT code divides it among the atoms, and another division would give other shares.", "zero_of_the_shifts": "The blank only adds HfO₂ to HfO₂, which should shift nothing, yet its vacuum step lies 0.26 ± 0.05 V from that of the stack with no layer, for an unknown cause. So the zero of these shifts is unsure by about that much, and those from the blank were mostly more negative than the measured ones.", "threshold_shift_of_all_cells_V": {"mean": -0.831, "standard_error": 0.078, "cells": 123, "mean_from_the_stack_with_no_layer": -0.569}, "r2SCAN": {"vacuum_step_hafnia_less_silica_eV": -1.004, "slab_gap_eV": 3.017, "highest_filled_state_shares": {"O": 0.4, "Si": 0.01, "Hf": 0.02, "Ag": 0.57, "Mg": 0.0}, "lowest_empty_state_shares": {"O": 0.49, "Si": 0.04, "Hf": 0.07, "Ag": 0.38, "Mg": 0.01}, "threshold_shift_V": -0.772, "largest_force_left_eV_per_angstrom": 0.045, "dopants": {"Ag": {"effective_coordination_number": 3.3, "oxygen_bond_angstrom": 2.271, "share_of_its_oxygens_on_Si": 0.69, "share_of_its_oxygens_on_Hf": 0.5}, "Mg": {"effective_coordination_number": 4.13, "oxygen_bond_angstrom": 1.979, "share_of_its_oxygens_on_Si": 0.44, "share_of_its_oxygens_on_Hf": 0.78}}, "Si_O_Si_bridges": 40, "oxygens_on_one_Si": 17, "O_O_bonds": 0}, "structure_from_the_learned_potentials": {"cell_angstrom": [10.5, 10.5, 29.0], "elements": "O O Si O Si Si Si O O O O Si O O O O O O O Si O Si O Si O Si Si O O Si O Si O O O O O Si O O Si O Si Si O O Si O O O O Si Si O O O Si O Si O O O O O O O O Si O Si Si O O O O O Hf O O Hf Hf Hf O O Hf O O O O O Hf O O Hf Hf Hf Hf O O O O O Hf O Hf O O O Hf O O O O O O O Hf Hf Hf Hf Hf O Hf Hf O O O O O O Hf O O Hf O O O Hf O O Hf O O O Ag O O Mg Ag Ag O Ag Mg Ag O Ag O", "tags": "1010111001001001011010101001001001000011101110100000010011100111011000101121211111112112222112121211112112212112222211111121211111112111122111111111111111111", "positions_angstrom": [[3.63, 1.429, 10.14], [4.858, 1.587, 7.724], [4.965, 6.84, 9.63], [4.294, 5.002, 6.802], [0.085, 2.505, 11.776], [2.957, 2.145, 11.438], [7.718, 4.332, 15.377], [9.667, 4.363, 6.206], [8.791, 8.791, 8.35], [3.747, 1.781, 12.839], [9.619, 6.216, 7.87], [8.195, 3.984, 6.827], [4.18, 5.669, 10.38], [8.882, 0.385, 5.255], [7.023, 5.058, 6.471], [10.074, 3.393, 10.466], [2.601, 3.229, 5.99], [10.074, 2.69, 18.331], [7.618, 2.517, 10.63], [2.325, 1.642, 6.091], [4.698, 6.406, 16.798], [7.65, 1.052, 6.101], [2.423, 6.062, 12.222], [9.894, 7.629, 8.606], [4.735, 9.864, 12.89], [5.708, 5.776, 7.059], [1.197, 8.036, 6.33], [9.879, 5.904, 12.454], [0.794, 8.129, 7.928], [0.125, 5.529, 6.776], [5.503, 7.925, 10.674], [8.999, 10.402, 8.355], [2.305, 1.253, 7.694], [2.172, 10.059, 13.333], [0.942, 1.291, 5.348], [7.701, 0.554, 7.653], [5.988, 5.991, 8.646], [3.509, 1.893, 8.601], [3.5, 0.541, 15.167], [7.944, 7.608, 11.866], [3.689, 5.125, 11.814], [0.524, 9.231, 5.478], [3.637, 0.275, 13.568], [3.578, 7.584, 17.254], [9.406, 1.487, 12.194], [8.339, 3.732, 8.424], [10.11, 4.791, 13.606], [3.242, 3.494, 8.611], [4.696, 9.592, 7.167], [5.389, 7.23, 6.397], [7.774, 2.646, 6.048], [4.857, 0.524, 6.466], [4.173, 8.086, 7.075], [8.188, 5.22, 10.598], [3.883, 7.493, 8.568], [3.593, 0.827, 5.482], [8.509, 3.743, 10.021], [7.248, 5.851, 15.396], [8.916, 6.514, 11.3], [1.544, 5.079, 7.436], [6.196, 0.616, 5.568], [6.429, 8.344, 14.249], [1.415, 1.666, 11.433], [9.972, 7.209, 10.186], [0.556, 6.672, 5.709], [9.108, 0.444, 9.856], [4.814, 4.848, 12.883], [10.387, 0.167, 5.835], [2.803, 8.039, 6.214], [2.924, 4.26, 7.206], [8.256, 1.069, 11.109], [10.269, 0.291, 7.445], [5.083, 2.735, 20.504], [8.547, 1.048, 20.937], [6.156, 4.498, 21.921], [6.521, 3.204, 15.285], [1.882, 6.245, 22.898], [5.077, 6.263, 20.453], [3.032, 0.973, 19.202], [1.478, 6.227, 19.234], [6.317, 7.464, 15.944], [1.761, 9.591, 15.335], [0.394, 5.397, 14.852], [8.569, 8.016, 20.929], [9.567, 0.996, 22.676], [0.471, 4.538, 19.682], [5.264, 1.113, 17.525], [6.155, 0.998, 21.928], [8.353, 2.746, 23.023], [3.211, 7.996, 22.859], [7.044, 6.251, 21.303], [2.814, 8.032, 15.848], [2.337, 2.817, 17.439], [1.882, 9.742, 22.902], [4.112, 7.989, 20.976], [7.045, 2.747, 21.303], [1.518, 2.735, 19.265], [8.351, 6.24, 23.018], [7.764, 6.208, 19.357], [2.37, 6.228, 17.437], [9.981, 9.735, 18.327], [1.869, 10.281, 17.206], [9.568, 4.497, 22.663], [10.43, 9.1, 15.028], [6.623, 2.616, 17.36], [3.207, 0.994, 22.849], [0.13, 2.738, 21.96], [7.68, 9.765, 19.414], [7.045, 9.748, 21.306], [8.56, 4.39, 20.916], [2.607, 6.402, 21.013], [8.35, 9.742, 23.029], [0.129, 6.244, 21.962], [0.129, 9.742, 21.971], [6.154, 7.998, 21.93], [0.842, 4.491, 23.736], [4.152, 4.486, 21.0], [4.071, 1.018, 20.946], [6.368, 8.818, 12.273], [9.044, 4.524, 18.865], [3.671, 4.546, 17.239], [5.378, 3.957, 17.942], [9.567, 7.996, 22.672], [9.024, 7.944, 18.897], [3.209, 4.498, 22.848], [3.159, 8.065, 18.844], [8.258, 4.0, 16.903], [2.689, 9.656, 21.014], [0.434, 3.538, 12.962], [4.896, 8.76, 17.091], [6.196, 9.931, 18.052], [5.206, 9.749, 20.096], [0.841, 0.996, 23.745], [9.147, 0.992, 18.963], [7.592, 2.728, 19.213], [2.943, 3.729, 11.355], [2.989, 4.518, 19.294], [1.881, 2.743, 22.896], [0.84, 7.991, 23.743], [7.52, 8.346, 17.301], [1.501, 9.81, 19.129], [3.632, 3.927, 15.41], [0.574, 7.984, 19.64], [2.631, 2.721, 21.065], [10.143, 7.208, 16.027], [8.719, 4.111, 14.134], [0.575, 0.961, 19.822], [4.868, 3.391, 14.093], [8.924, 10.294, 15.805], [1.262, 5.425, 10.251], [7.23, 0.026, 11.712], [2.736, 5.934, 14.556], [3.349, 1.124, 17.126], [0.925, 3.753, 16.108], [7.767, 0.789, 17.324], [2.316, 8.1, 12.541], [9.989, 6.258, 18.092]]}, "structure_after_r2SCAN": {"cell_angstrom": [10.5, 10.5, 29.0], "elements": "O O Si O Si Si Si O O O O Si O O O O O O O Si O Si O Si O Si Si O O Si O Si O O O O O Si O O Si O Si Si O O Si O O O O Si Si O O O Si O Si O O O O O O O O Si O Si Si O O O O O Hf O O Hf Hf Hf O O Hf O O O O O Hf O O Hf Hf Hf Hf O O O O O Hf O Hf O O O Hf O O O O O O O Hf Hf Hf Hf Hf O Hf Hf O O O O O O Hf O O Hf O O O Hf O O Hf O O O Ag O O Mg Ag Ag O Ag Mg Ag O Ag O", "tags": "1010111001001001011010101001001001000011101110100000010011100111011000101121211111112112222112121211112112212112222211111121211111112111122111111111111111111", "positions_angstrom": [[3.604, 1.391, 10.126], [4.858, 1.587, 7.724], [4.938, 6.801, 9.627], [4.294, 5.002, 6.802], [0.043, 2.459, 11.768], [2.904, 2.093, 11.417], [7.592, 4.177, 15.281], [9.667, 4.363, 6.206], [8.791, 8.791, 8.35], [3.676, 1.719, 12.82], [9.619, 6.216, 7.87], [8.195, 3.984, 6.827], [4.149, 5.604, 10.324], [8.882, 0.385, 5.255], [7.023, 5.058, 6.471], [10.042, 3.358, 10.462], [2.601, 3.229, 5.99], [9.962, 2.512, 18.226], [7.587, 2.496, 10.619], [2.325, 1.642, 6.091], [4.573, 6.241, 16.735], [7.65, 1.052, 6.101], [2.375, 6.002, 12.142], [9.894, 7.629, 8.606], [4.72, 9.835, 12.87], [5.708, 5.776, 7.059], [1.197, 8.036, 6.33], [9.845, 5.859, 12.459], [0.794, 8.129, 7.928], [0.125, 5.529, 6.776], [5.461, 7.861, 10.699], [8.999, 10.402, 8.355], [2.305, 1.253, 7.694], [2.128, 9.972, 13.234], [0.942, 1.291, 5.348], [7.701, 0.554, 7.653], [5.988, 5.991, 8.646], [3.509, 1.893, 8.601], [3.399, 0.425, 15.119], [7.943, 7.603, 11.843], [3.651, 5.071, 11.761], [0.524, 9.231, 5.478], [3.575, 0.197, 13.523], [3.448, 7.413, 17.165], [9.361, 1.45, 12.196], [8.339, 3.732, 8.424], [10.008, 4.713, 13.593], [3.242, 3.494, 8.611], [4.696, 9.592, 7.167], [5.389, 7.23, 6.397], [7.774, 2.646, 6.048], [4.857, 0.524, 6.466], [4.173, 8.086, 7.075], [8.174, 5.208, 10.589], [3.883, 7.493, 8.568], [3.593, 0.827, 5.482], [8.478, 3.725, 10.023], [7.077, 5.679, 15.322], [8.912, 6.497, 11.294], [1.544, 5.079, 7.436], [6.196, 0.616, 5.568], [6.365, 8.235, 14.205], [1.363, 1.616, 11.403], [9.968, 7.193, 10.183], [0.556, 6.672, 5.709], [9.102, 0.444, 9.854], [4.774, 4.789, 12.83], [10.387, 0.167, 5.835], [2.803, 8.039, 6.214], [2.924, 4.26, 7.206], [8.221, 1.044, 11.1], [10.269, 0.291, 7.445], [4.956, 2.557, 20.401], [8.414, 0.875, 20.84], [6.024, 4.318, 21.821], [6.408, 3.036, 15.177], [1.75, 6.064, 22.798], [4.95, 6.084, 20.356], [2.904, 0.793, 19.114], [1.349, 6.045, 19.136], [6.187, 7.306, 15.872], [1.682, 9.463, 15.233], [0.233, 5.269, 14.892], [8.433, 7.839, 20.833], [9.435, 0.816, 22.576], [0.34, 4.358, 19.598], [5.159, 0.936, 17.46], [6.023, 0.818, 21.828], [8.221, 2.566, 22.923], [3.079, 7.816, 22.76], [6.912, 6.07, 21.203], [2.705, 7.886, 15.753], [2.235, 2.64, 17.35], [1.75, 9.562, 22.802], [3.98, 7.806, 20.883], [6.913, 2.567, 21.204], [1.4, 2.559, 19.169], [8.219, 6.06, 22.918], [7.641, 6.028, 19.265], [2.233, 6.07, 17.337], [9.86, 9.56, 18.242], [1.743, 10.104, 17.116], [9.436, 4.316, 22.563], [10.36, 8.985, 14.868], [6.51, 2.432, 17.247], [3.075, 0.814, 22.749], [-0.002, 2.558, 21.86], [7.564, 9.595, 19.323], [6.913, 9.568, 21.206], [8.425, 4.205, 20.817], [2.481, 6.217, 20.918], [8.218, 9.562, 22.929], [-0.003, 6.064, 21.862], [-0.003, 9.562, 21.871], [6.022, 7.818, 21.83], [0.71, 4.311, 23.636], [4.02, 4.307, 20.904], [3.943, 0.842, 20.856], [6.347, 8.778, 12.259], [8.927, 4.346, 18.769], [3.539, 4.382, 17.134], [5.249, 3.764, 17.802], [9.435, 7.816, 22.572], [8.907, 7.766, 18.807], [3.077, 4.318, 22.748], [3.03, 7.888, 18.753], [8.152, 3.83, 16.794], [2.559, 9.477, 20.921], [0.384, 3.484, 12.961], [4.769, 8.596, 17.016], [6.077, 9.756, 17.967], [5.08, 9.568, 19.996], [0.709, 0.816, 23.645], [9.028, 0.823, 18.872], [7.468, 2.548, 19.101], [2.894, 3.673, 11.322], [2.86, 4.345, 19.19], [1.749, 2.563, 22.796], [0.708, 7.81, 23.643], [7.404, 8.164, 17.213], [1.372, 9.63, 19.042], [3.453, 3.826, 15.292], [0.445, 7.803, 19.562], [2.507, 2.544, 20.969], [10.069, 7.149, 15.986], [8.596, 4.011, 14.026], [0.445, 0.788, 19.734], [4.75, 3.313, 14.025], [8.841, 10.122, 15.714], [1.178, 5.306, 10.224], [7.189, -0.003, 11.681], [2.546, 5.828, 14.47], [3.239, 0.941, 17.077], [0.744, 3.52, 16.036], [7.661, 0.606, 17.221], [2.257, 8.028, 12.45], [9.869, 6.081, 17.999]]}, "run_times": ["melt and quench of 2 cells with the learned potential PET-MAD, 64 runs (157 atoms): 2,581 to 6,597 s each on 4 vCPUs (AMD EPYC, Intel Xeon).", "r²SCAN relaxation, 125 runs (157 atoms): 120 to 1,118 s each on 16 vCPUs (AMD EPYC, Intel Xeon).", "HSE06 single point, 4 runs (157 atoms): 373 to 488 s each on 16 vCPUs (AMD EPYC)."]}